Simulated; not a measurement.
{"formula": "ScAlCr2S6", "space_group": "R3", "property": "magnetic ground state among collinear orders", "method": {"name": "r²SCAN", "program": "dft", "known_error": "On insulators without a U in our tests, it told rightly whether a magnet has a net moment or is an antiferromagnet in 124 of 135, missed measured ordered moments by 0.4 μB on average, and gave an order to 9 of 22 that really have none. Its competing phases and elements may have used one too. Put on one zero, their energies agreed within 0.13 meV per atom in nine of ten, but about one magnetic run in fifty ended in another state."}, "notes": ["The moments are spins alone, and a site's is that within a sphere whose radius is about 0.4 of its atom's shortest bond.", "A label such as Cr1 counts that element's sites, in the structure's order."], "caution": "Some of these results are doubtful; see the notes after them.", "values": {"magnetic_order": "ferromagnetic", "kind_of_order_is_decided_in_this_method": true, "net_moment_μB_per_formula_unit": 6.0, "magnetisation_T": 0.39, "site_moments_μB": {"Cr1": 2.79, "Cr2": 2.74, "S1": -0.04, "S2": -0.05}, "list_of_orders": [{"order": "parallel spins", "energy_meV_per_magnetic_atom": 0}, {"order": "spins opposed in 1/6 of the Cr1–Cr2 pairs at 4.49 Å and 1/6 at 4.52 Å", "energy_meV_per_magnetic_atom": 3.7}, {"order": "spins opposed in 1/3 of the Cr1–Cr2 pairs at 4.49 Å and 1/3 at 4.52 Å", "energy_meV_per_magnetic_atom": 6.9}, {"order": "spins opposed in all of the Cr1–Cr2 pairs at 4.49 Å and none at 4.52 Å", "energy_meV_per_magnetic_atom": 10.1}]}, "structure": {"cell": {"a": 6.132, "c": 16.691}, "sites": [["Sc", "3a", 0, 0, 0], ["Al", "3a", 0, 0, 0.4987], ["Cr", "3a", 0, 0, 0.3075], ["Cr", "3a", 0, 0, 0.8091], ["S", "9b", 0.003, 0.3189, 0.8997], ["S", "9b", 0.0173, 0.7076, 0.4049]], "relaxed_in": "r²SCAN", "starting_structure": "a calculated one from the Alexandria database"}, "ground_state": {"method": "r²SCAN", "program": "dft", "energy_above_hull_meV_per_atom": 68}, "notes_on_the_results": {"notes": ["By their coarse meshes of k-points, the list's energies can be several meV off.", "This is the lowest state found from ten collinear starts. The list's distances and energies, per Cr, are from rougher runs with fewer k-points, on the structure relaxed from parallel spins. With the two compared states relaxed and with the full k-points, the best other state of short period (spins opposed in 1/3 of the pairs at 4.49 Å and 1/3 at 4.52 Å) lies 6.0 meV per Cr higher. An order that turns over less often, as with two layers up and two down, or unevenly, as with one spin in four, lies closer to parallel spins, at +3.8 meV per Cr with the full k-points, but isn't counted as the best other state. The list leaves out further states, from +12.1 up.", "Without a U, the gap in r²SCAN of a compound with moments on an open d shell can be several times too narrow."]}}